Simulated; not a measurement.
{"formula": "C4H32N2O20P4Zn", "space_group": "P-1", "property": "band gap", "method": {"name": "HSE06, without phonons or spin–orbit coupling, but for the values that name the coupling", "program": "dft", "known_error": "In our tests on crystals of molecules or rare-gas atoms, HSE06's gap was 2 to 4.6 eV narrower than our G₀W₀'s and 3.8 narrower than one measured band gap, though 0.3 above one edge of absorption."}, "values": {"band_gap_eV": 7.2, "gap_type": "direct", "valence_top_at": "Γ", "conduction_bottom_at": "Γ", "least_direct_gap_eV": 7.2, "band_gap_with_spin_orbit_eV": 7.2}, "structure": {"cell": {"a": 5.6, "b": 9.28, "c": 10.592, "alpha": 96.63, "beta": 90.81, "gamma": 101.69}, "sites": [["N", "2i", 0.3929, 0.2887, 0.7226], ["H", "2i", 0.1299, 0.5923, 0.7687], ["H", "2i", 0.1876, 0.4528, 0.4528], ["H", "2i", 0.1686, 0.0162, 0.3484], ["H", "2i", 0.2003, 0.9145, 0.7906], ["H", "2i", 0.2088, 0.4777, 0.0352], ["H", "2i", 0.2327, 0.1904, 0.3842], ["H", "2i", 0.2183, 0.9449, 0.5703], ["H", "2i", 0.3023, 0.131, 0.1767], ["H", "2i", 0.3164, 0.2327, 0.0655], ["H", "2i", 0.3434, 0.8718, 0.9031], ["H", "2i", 0.3386, 0.1736, 0.6999], ["H", "2i", 0.372, 0.5691, 0.6677], ["H", "2i", 0.407, 0.5656, 0.8342], ["H", "2i", 0.4586, 0.9461, 0.6479], ["H", "2i", 0.5088, 0.3284, 0.6529], ["H", "2i", 0.5063, 0.3111, 0.8039], ["Zn", "1a", 0, 0, 0], ["C", "2i", 0.1819, 0.366, 0.736], ["C", "2i", 0.2788, 0.5336, 0.7523], ["P", "2i", 0.0086, 0.6924, 0.4117], ["P", "2i", 0.0218, 0.3072, 0.8786], ["O", "2i", 0.0139, 0.8582, 0.1328], ["O", "2i", 0.0874, 0.8575, 0.4269], ["O", "2i", 0.1805, 0.3501, 0.4817], ["O", "2i", 0.1785, 0.8756, 0.8735], ["O", "2i", 0.2003, 0.6247, 0.106], ["O", "2i", 0.2041, 0.6017, 0.4118], ["O", "2i", 0.2199, 0.3755, 0.9896], ["O", "2i", 0.2717, 0.1086, 0.3273], ["O", "2i", 0.3063, 0.9837, 0.6524], ["O", "2i", 0.3356, 0.1351, 0.0849]], "relaxed_in": "r²SCAN+rVV10", "starting_structure": "a measured one from the Crystallography Open Database"}, "ground_state": {"method": "r²SCAN+rVV10", "program": "dft", "energy_above_hull_meV_per_atom": 66, "band_gap_eV": 5.81, "magnetic_order": "none"}, "notes_on_the_results": {"notes": ["Spin–orbit coupling doesn't change the gap in r²SCAN on this structure, and so is taken not to change HSE06's."]}, "run_times": {"this_property": ["HSE06 single point with band energies (63 atoms, 12 k-points, bands at 4 k-points): 27 s on 16 vCPUs (AMD EPYC).", "r²SCAN single point, 2 runs (63 atoms): 7 s (16 k-points) and 35 s (84 k-points) on 16 vCPUs (Intel Xeon).", "r²SCAN single point with band energies, 2 runs (63 atoms, 16 k-points): 6 s (bands at 15 k-points) and 14 s (bands at 80 k-points) on 16 vCPUs (AMD EPYC).", "r²SCAN+SOC single point with band energies (63 atoms, 16 k-points, with a search for the band edges over many further k-points): 27 s on 16 vCPUs (Intel Xeon).", "Together these used 31 vCPU-minutes.", "Of these, the runs added for a study of the band edges with spin–orbit coupling (methods run: r²SCAN, r²SCAN+SOC) used 24 vCPU-minutes.", "A calculation may also rest on runs that weren't added for it."]}}